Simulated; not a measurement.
{"formula": "La2Co3NiP4", "space_group": "P-4m2", "property": "surface energy and work function", "of": {"face": "(0 0 1)", "terminations": ["half a plane of La, with P at 1.12 Å beneath it as cut", "half a plane of La, with Co at 1.28 Å beneath it as cut"]}, "method": {"name": "r²SCAN on a slab", "program": "dft", "known_error": "In our r²SCAN tests on four faces of Fe and Ni, work functions were 0.25 to 1.0 eV too low, and Fe's mean surface energy matched measurement; other magnets' are untested."}, "notes": ["The slab was started in the crystal's magnetic order, and no other was tried at the face.", "The surface stress is rough: in our test on one face of a metal, it went from 0.8 to 1.9 N/m with the mesh and the thickness.", "The moments are sizes, for each element's outermost atoms, however deep those lie. Each is within a sphere whose radius is about 0.4 of its atom's shortest bond, so a change in that bond at the face changes the value by that alone.", "The cut leaves half of one plane on each side, and a face that ends in a whole plane can have very different values.", "The cut breaks 24.4 La–P (3.04 to 3.07 Å), 21.4 La–Co (3.11 to 3.26 Å), 6.1 Co–P (2.40 Å) and 6.1 La–Ni (3.11 Å) bonds per nm², for the two new faces together.", "The slab's two sides differ, so its energy and stress are their means, and any pair of numbers is in the order of the terminations.", "The slab is bare and stoichiometric. A learned potential (PET-OMat) chose its cut and starting positions, from which r²SCAN relaxed it, with its middle held. A reconstruction may have been missed, and no other thickness was tried.", "The remaining notes are on the crystal's structure and ground state.", "r²SCAN puts the magnetic metals Cr, Fe and Co too low in energy beside many of their compounds, so one that has been made can seem unstable, most of all where that element is among its competing phases.", "r²SCAN can give a metal moments that are too large, or that the real one lacks, and can choose the wrong order."], "structure": {"cell": {"a": 4.047, "c": 9.265}, "sites": [["La", "2g", 0, 0.5, 0.2547], ["Co", "1a", 0, 0, 0], ["Co", "2g", 0, 0.5, 0.6071], ["Ni", "1b", 0.5, 0.5, 0], ["P", "1c", 0.5, 0.5, 0.5], ["P", "1d", 0, 0, 0.5], ["P", "2g", 0, 0.5, 0.8666]], "relaxed_in": "r²SCAN", "starting_structure": "a calculated one from the Alexandria database", "slab": {"atoms": 40, "thickness_A": 18.5, "surface_cell": {"a": 5.72, "b": 5.72, "gamma": 90.0}}}, "values": {"mean_surface_energy_J_per_m2": 1.72, "work_function_eV": [1.8, 1.89], "mean_tensile_surface_stress_averaged_over_directions_N_per_m": 1.6, "outer_atoms_move_out_from_slab_middle_A": [{"La": -0.25}, {"La": -0.19}], "moment_within_spheres_of_topmost_atoms_μB": [{"Co": 1.56, "Ni": 0.45}, {"Co": 0.03, "Ni": 0.34}], "their_moment_within_spheres_in_the_crystal_μB": [{"Co": 1.34, "Ni": 0.34}, {"Co": 0.06, "Ni": 0.34}]}, "ground_state": {"method": "r²SCAN", "program": "dft", "energy_above_hull_meV_per_atom": 44, "magnetic_order": "antiferromagnetic"}, "notes_on_the_results": {"notes": ["Another cut of this face gives 1.74 J/m², as the mean of its two sides.", "Another cut of this face gives 1.65 J/m², as the mean of its two sides."]}, "run_times": {"this_property": ["The learned potential PET-OMat, first guess at the structure, which DFT may not use (20 atoms): 12 s on 4 vCPUs (AMD EPYC).", "The learned potential PET-OMat, screening and relaxations of candidate slabs, 5 runs: from 31 s (at most 96 atoms, 1 face) to 1.9 min (at most 126 atoms, 6 faces) on 16 vCPUs, summing to 5.1 min.", "r²SCAN relaxation in a fixed cell, 7 runs (spin-polarised, cell with vacuum): from 53 s (20 atoms, 81 k-points, 5 steps) to 11 min (60 atoms, 18 k-points, 6 steps) on 16 vCPUs, summing to 43 min.", "r²SCAN single point, 11 runs (spin-polarised): from 37 s (20 atoms, 784 k-points) to 15 min (60 atoms, 42 k-points, cell with vacuum) on 16 vCPUs, summing to 51 min.", "Together these used 26 vCPU-hours.", "These runs were for 7 cuts of its faces together."]}}